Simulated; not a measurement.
{"formula": "CaMg4V3O12", "space_group": "Cc", "property": "band gap and magnetic moments under pressure", "method": {"name": "r²SCAN+U (U = 1 eV on V), from cells of slightly less and more volume with the shape and atoms relaxed, at 0 K", "program": "dft", "known_error": "In our tests of r²SCAN on nine mostly stiff crystals without moments, the gap's dE/d ln V was on average 1.0 eV from the measured one and its dE/dP 7 meV per GPa, though a soft crystal's error per GPa can be many times that, and those tests say nothing of a magnet's slopes."}, "notes": ["The remaining notes are on the crystal's structure and ground state.", "r²SCAN+U can choose the wrong magnetic order, or give one to a crystal that really has none.", "A U can give moments to a compound with one d electron that really has none, as it does the metal SrVO₃, and VO₂, whose ions really pair."], "caution": "Some of these results are doubtful; see the notes after them.", "structure": {"cell": {"a": 9.75, "b": 9.747, "c": 10.698, "beta": 116.22}, "sites": [["Ca", "4a", 0.0005, 0.131, 0.0004], ["Mg", "4a", 0.125, 0.3741, 0.2544], ["Mg", "4a", 0.1266, 0.131, 0.747], ["Mg", "4a", 0.2176, 0.3686, 0.9547], ["Mg", "4a", 0.2711, 0.1269, 0.5462], ["V", "4a", 0.3319, 0.1633, 0.2504], ["V", "4a", 0.4189, 0.4237, 0.75], ["V", "4a", 0.4948, 0.1213, 1.0005], ["O", "4a", 0.0202, 0.2667, 0.816], ["O", "4a", 0.0676, 0.4618, 0.4017], ["O", "4a", 0.0897, 0.0218, 0.3791], ["O", "4a", 0.1213, 0.2517, 0.59], ["O", "4a", 0.1974, 0.2803, 0.1197], ["O", "4a", 0.2288, 0.0086, 0.1775], ["O", "4a", 0.2859, 0.2324, 0.3873], ["O", "4a", 0.2899, 0.4696, 0.8126], ["O", "4a", 0.3216, 0.1986, 0.9086], ["O", "4a", 0.4043, 0.4733, 0.1145], ["O", "4a", 0.4399, 0.2625, 0.6946], ["O", "4a", 0.4664, 0.001, 0.6014]], "relaxed_in": "r²SCAN+U (U = 1 eV on V)", "starting_structure": "a guess, made by putting other elements into another crystal's structure, and relaxing or resizing it with learned potentials"}, "values": {"gap_slope_with_pressure_meV_per_GPa": -6.8, "gap_slope_with_log_volume_eV": 0.82, "least_direct_gap_slope_with_log_volume_eV": 0.9, "log_moment_slope_with_log_volume": 0.03, "hydrostatic_bulk_modulus_GPa": 122}, "ground_state": {"method": "r²SCAN+U", "program": "dft", "energy_above_hull_meV_per_atom": 4, "band_gap_eV": 1.17, "magnetic_order": "ferromagnetic", "kind_of_order_is_decided_in_this_method": false}, "notes_on_the_results": {"notes": ["With 2% less and more volume (steps of 0.02 in ln V), and the shape and atoms relaxed, in the same magnetic order, the pressure changes by +2.53 and −2.33 GPa, which is a bulk modulus of 122 GPa. Each 1% of volume changes a by 0.29%, b by 0.29% and c by 0.39%, and the angles too.", "The r²SCAN+U gap changes by −15 meV when squeezed and by +18 meV when stretched, so dE/d ln V is 0.82 eV and dE/dP is −6.8 meV per GPa.", "The least direct gap changes by −16 meV when squeezed and by +20 meV when stretched, so its dE/d ln V is 0.90 eV and its dE/dP is −7.4 meV per GPa.", "The integral of the spin density's size, which is 0.06 μB per atom, changes by −0.05% when squeezed and by +0.06% when stretched, so d ln m/d ln V is 0.03. The net moment doesn't change.", "A slope of under 1 eV in the volume is within the method's error, so even its sign is unsure.", "The remaining notes are on the crystal's structure and ground state.", "The magnetic order is undecided, since the lowest states are too close to rank with confidence."]}, "run_times": {"this_property": ["r²SCAN+U relaxation in a fixed cell, 7 runs (40 atoms, 96 k-points, spin-polarised): from 2.4 min (2 steps) to 9.3 min (7 steps) on 16 vCPUs (Intel Xeon), summing to 44 min.", "r²SCAN+U single point with band energies, 3 runs (40 atoms, 96 k-points, spin-polarised): from 1.9 min (bands at 51 k-points) to 2.4 min (bands at 31 k-points) on 16 vCPUs (Intel Xeon), summing to 6.5 min.", "Together these used 13 vCPU-hours."]}}